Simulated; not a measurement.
{"formula": "YSc3Ni2", "space_group": "Pmc2_1", "property": "optical response and colour of a metal", "method": {"name": "r²SCAN", "program": "dft", "known_error": "In our tests on 21 metals, its reflectance near 633 nm missed the measured one by 4 percentage points in the median, but by 19 to 28 in copper, TiN and AuAl₂, and in an earlier test by 38 in VN."}, "notes": ["The spectrum is that of independent particles, without local fields or spin–orbit coupling. The free electrons' damping isn't calculated, but taken as 0.1 eV. The transitions between bands are smeared by 0.1 eV, and their lifetimes, which would smooth peaks and dips, are left out.", "A reflectance is a flat surface's at normal incidence, and the colour is that of its mirror reflection in daylight. They and ε are means over polarisations. The film is free-standing and has that mean ε, and the sunlight is AM1.5G. The sphere is far smaller than the wavelength, and a value for a range is a mean over photon energy.", "The lowest plasmon is taken as the first energy at which ε₁ rises through zero with an ε₂ under 2, or under 5 if that zero is sharp. The strongest peak of energy loss can lie far higher. Over 8 eV ε₁ often grazes zero, so the plasmon can be many eV wide, and another zero could have counted. Its energy hasn't been tested against measurement."], "values": {"unscreened_plasma_energy_of_free_electrons_eV": 2.53, "least_unscreened_plasma_energy_over_polarisations_eV": 1.82, "polarisation_of_plasmon_and_onset": "along a", "lowest_plasmon_eV": 12.8, "interband_onset_eV": null, "reflectance_percent": {"450 nm": 49, "550 nm": 49, "633 nm": 53, "650 nm": 53}, "permittivity_at_633_nm": {"ε1": -1.2, "ε2": 18}, "interband_ε2": {"0.5 eV": 58, "0.75 eV": 38, "1 eV": 27, "1.25 eV": 24, "1.5 eV": 22, "2 eV": 17, "3 eV": 14, "5 eV": 5.8}, "plasmonic_quality_−ε1/ε2_at_633_nm": 0.07, "colour_CIELAB": {"L*": 76, "a*": 3, "b*": 1, "C*": 3}, "sunlight_absorbed_by_an_opaque_piece_percent": 45, "daylight_through_a_10_nm_film_percent": 29, "width_of_hyperbolic_range_eV": 0.0, "absorption_of_a_small_sphere_in_water_um2_per_um3": {"400 to 700 nm": 17, "700 to 1350 nm": 6.2}, "mean_interband_ε2_from_800_to_2500_nm": 32}, "structure": {"cell": {"a": 3.425, "b": 8.881, "c": 8.095}, "sites": [["Y", "2a", 0, 0.0691, 0], ["Sc", "2a", 0, 0.2922, 0.3336], ["Sc", "2b", 0.5, 0.2253, 0.6824], ["Sc", "2b", 0.5, 0.4382, 0.0168], ["Ni", "2a", 0, 0.4278, 0.741], ["Ni", "2b", 0.5, 0.0792, 0.277]], "relaxed_in": "r²SCAN", "starting_structure": "a calculated one from the Alexandria database"}, "ground_state": {"method": "r²SCAN", "program": "dft", "energy_above_hull_meV_per_atom": 52, "magnetic_order": "none"}, "notes_on_the_results": {"notes": ["The free electrons' plasma energy is 2.53 eV (2.9 along a, 1.8 along b and 2.8 along c). The plasmon is given for light polarised along a, where the crystal conducts best. That polarisation's ε₁ first rises through zero at 1.12 eV, but with an ε₂ of 26 that is too damped to count as a plasmon. The lowest zero that is sharp, or has little loss, is the plasmon at 12.80 eV.", "For light polarised along a, the ε₂ of the transitions between bands is already over 1 at 0.3 eV, the lowest energy that is looked at, so no onset is given. A clear window, in which it stays under 1 just above the plasmon, is looked for only where the plasmon lies under 5 eV.", "At 633 nm, by axis, ε is −4.6 + 21i along a, 0.93 + 18i along b and −0.03 + 15i along c. Depending on the polarisation, it reflects 59% along a, 51% along b and 49% along c, a contrast of 10 points.", "The absorption of a small sphere of it in water has no strong, clear peak between 0.5 and 5 eV, but rises to 89 μm² per μm³ by 5 eV. The sphere's plasmon needs ε₁ near −3.5 and a small ε₂.", "From 0.94 eV to 2.72 eV, ε₁ is negative for one polarisation and positive for another, and that is the widest of several such stretches. But to count as hyperbolic it has to be larger in size than ε₂ in both, and no such range is 0.05 eV wide. Within that stretch it comes nearest at 2.20 eV, where ε is −4.1 + 14i along a, 3.3 + 17i along b and 0.20 + 13i along c."]}, "run_times": {"this_property": ["r²SCAN single point with independent-particle optics (12 atoms, 264 k-points, 132-point k-mesh for the optics, 215 bands, k·p interpolation between the k-points): 5.7 min on 4 vCPUs (Intel Xeon)."]}}